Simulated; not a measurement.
{"formula": "CoAs3", "space_group": "Im-3", "property": "the elastic constants, and the bulk, shear and Young's moduli", "method": {"name": "small strains, starting from the crystal as relaxed in r²SCAN", "program": "our DFT code", "run_in": "r²SCAN", "as_run": ["Our DFT code strained the relaxed crystal, in r²SCAN."], "in_general": "The cell is strained slightly along each independent direction, its atoms are relaxed, and the elastic constants are read from the stresses, in the ground state's own method and magnetic order. The moduli are Hill's means for a dense polycrystal at 0 K. They say how a perfect crystal gives at first, and nothing of when it yields or breaks. Our DFT code, VASP or ABINIT gives the forces and stresses, and our own scripts fit the constants to them. Outside our DFT code they also relax the atoms, and they correct VASP's stress for its cutoff."}, "notes": ["Our DFT code strained the relaxed crystal, in r²SCAN."], "structure": {"cell": {"a": 8.201}, "sites": [["Co", "8c", 0.25, 0.25, 0.25], ["As", "24g", 0, 0.1507, 0.3418]], "relaxed_in": "r²SCAN", "starting_structure": "a measured one from the Crystallography Open Database"}, "values": {"bulk_modulus_in_GPa": 124, "shear_modulus_in_GPa": 97, "Young's_modulus_in_GPa": 231}, "notes_on_the_results": {"notes": ["Elastic constants in GPa (atoms relaxed under strains of about 1%): C₁₁ = 271, C₁₂ = 50.2, C₄₄ = 89.2.", "A polycrystal, by Hill's mean: bulk modulus 124 GPa, shear modulus 97.0 GPa, Young's modulus 231 GPa, Poisson's ratio 0.19."]}, "run_times": {"this_calculation": ["Our DFT code, r²SCAN relaxation in a fixed cell for the elastic constants, 2 runs (16 atoms, 10×10×10 k-mesh, 4 steps): 2.6 to 2.7 min each on 16 vCPUs (AMD EPYC)."]}}